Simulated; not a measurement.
{"formula": "TiV5Au2", "space_group": "P-4m2", "property": "Mössbauer parameters", "of": {"nucleus": "197Au"}, "method": {"name": "r²SCAN", "program": "dft", "known_error": "Those of linear gold(I) were 11 to 38% too small, and those of square-planar gold(III) up to 1.9 mm/s off, most of all where the measured one is near zero. These runs use the DFT code's usual PAW data, as the ground state did."}, "notes": ["The hyperfine field rests on the calculated magnetic order, leaves out its orbital and dipolar parts, which can be as large, and isn't given as a value. It has hardly been tested at this nucleus, and may be several times off.", "Spin–orbit coupling is left out, which can move the gradients at and beside Au. In our tests it moved some heavy elements' by next to nothing, and Bi's in Bi₂Se₃ by over half.", "The gradients are those of the magnetic state, whose order, uneven filling of the orbitals or slight distortion can give a site a gradient or an asymmetry that the structure's symmetry forbids.", "The line was fitted to shifts from −1.47 to +2.45 mm/s, so one outside that range may be further off.", "The remaining notes are on the crystal's structure and ground state.", "r²SCAN can give a metal moments that are too large, or that the real one lacks, and can choose the wrong order."], "caution": "The crystal's structure or ground state is in some doubt; see the notes after the results.", "values": {"sites": {"Au": {"isomer_shift_mm_per_s": null, "quadrupole_splitting_mm_per_s": 0.18, "Vzz_1e21_V_per_m2": 1.7, "asymmetry": 0.05, "Vzz_axis": "at right angles to c", "contact_hyperfine_field_T": null}}}, "structure": {"cell": {"a": 4.909, "c": 4.938}, "sites": [["Ti", "1a", 0, 0, 0], ["V", "1d", 0, 0, 0.5], ["V", "4k", 0.2478, 0.5, 0.2573], ["Au", "2g", 0, 0.5, 0.7529]], "relaxed_in": "r²SCAN", "starting_structure": "a calculated one from the Open Quantum Materials Database"}, "ground_state": {"method": "r²SCAN", "program": "dft", "energy_above_hull_meV_per_atom": null, "magnetic_order": "antiferromagnetic"}, "notes_on_the_results": {"notes": ["The parameters are for atoms at rest. Velocities are for the γ ray of 77.3 keV. The splitting has the sign of eQVzz, for the ground level's tabulated quadrupole moment Q of +547 mb (Stone, IAEA, INDC(NDS)-0833, 2021).", "At Au the isomer shift comes out as +6.04 mm/s.", "At Au the calculation gives a contact hyperfine field of zero.", "By Löwdin's projections in the DFT code, Au's d orbitals hold 9.45 electrons, and dxy + dx²−y² − (dxz + dyz)/2 − dz² is +0.01, with z along the axis of Vzz. These counts move charge from anions to cations, so they compare only between sites with like neighbours, and to about 0.03 electron. A positive imbalance makes Vzz more positive, but uneven p orbitals, which aren't counted, often outweigh it.", "The isomer shift is against a source in Pt, from the density at the nucleus by a straight line that is fitted to the measured shifts of 12 sites. It misses those by nearly a fifth of their range, so the shift isn't given as a value.", "The remaining notes are on the crystal's structure and ground state.", "In its magnetic order, a distortion strains the crystal by up to 0.3%, which is averaged out in the structure that is given.", "We don't give the energy above the hull, which is in doubt."]}, "run_times": {"this_property": ["r²SCAN single point with electric field gradients (8 atoms, 3,168 k-points, spin-polarised): 4.3 min on 16 vCPUs (Intel Xeon).", "r²SCAN single point with electric field gradients on a coarser k-mesh as a check (8 atoms, 1,458 k-points, spin-polarised): 3.3 min on 16 vCPUs (Intel Xeon).", "r²SCAN single point (8 atoms, 700 k-points, spin-polarised): 76 s on 16 vCPUs (AMD EPYC).", "Together these used 2.4 vCPU-hours."]}}